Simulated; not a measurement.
{"material": "Sc₃CoC₄ on β-Ga₂O₃(100)", "family": "contacts to zinc oxide and gallium oxide", "design": {"semiconductor": "beta-Ga2O3", "face": "(100)", "contact": "Sc3CoC4"}, "name": "Sc₃CoC₄ on β-Ga₂O₃(100)", "semiconductor": "beta-Ga2O3", "semiconductor_face": "(100)", "contact": "Sc3CoC4", "contact_structure": "relaxed from COD 4109719", "contact_space_group": "Immm", "spin": "none, so any magnetic order is left out", "terminating_element": null, "segregated_element": null, "method": "Periodic cells of alternating semiconductor and contact, each with two interfaces and its own orientation of the contact, which takes the strain. The learned potential PET-MAD chose each cell's endings and arrangement. The DFT code then relaxed all but the semiconductor's middle in r²SCAN (PAW, 480 eV). A barrier joins r²SCAN's Fermi level to the bulk's HSE06 band edges through the electrostatic potential in that middle. It and the interface energy are means of the cell's two interfaces. The interface energy is against the bulk semiconductor and the strained contact, whose strain energy is the learned potential's, at the chemical potentials given, which are in the middle of any range that is left free, and against the pure element for any added atoms. That with no reservoir has each cell at the potentials that favour it least, of those that the two crystals allow. A relaxation has settled once its forces are under 0.12 eV/Å and the next step promises under 0.03 eV, or once they are under 0.35 eV/Å and two steps have gained under 0.03 eV.", "check_against_measurements": {"summary": "This method failed its comparison with measurements on such contacts. Against published electron barriers of 28 contacts on ZnO and β-Ga₂O₃, it was 0.57 eV off (root mean square), and 0.28 eV too low on average. The difference between two contacts was 0.75 eV off, which is worse than the 0.25 eV of predicting none, as it makes barriers vary with the metal far more than measured ones do. Compounds and interface energies are unchecked. That comparison came before the search was made to favour stoichiometric faces, and a rerun of most of its cases was still worse than predicting none. The calculated gaps of ZnO and β-Ga₂O₃ are only 2.50 and 4.19 eV, against a measured 3.35 (as quoted in Allen's thesis, University of Canterbury, 2008) and 4.88 (as quoted by Mock et al., Physical Review B 96, 245205, 2017), so hole barriers are probably too low. So these values are this method's, and aren't known to be a real contact's.", "properties": {}}, "notes": ["every interface is clean and at 0 K; the search lets the outer 3 to 4 Å of each crystal mix, which for a reactive metal can take up most or all of the contact, as that may be only 11 Å thick", "the search is short and can miss the lowest arrangement, and the barriers have no image lowering or band bending", "the k-mesh is shifted to leave out the zone's centre, so states at a band's very edge aren't sampled; a negative barrier means that the Fermi level lies in the band, and its size is rough", "in choosing the cells, any more or less O than a stoichiometric face has was priced at whichever end of the semiconductor's range of chemical potentials favours it least"], "caution": "Some of these results are doubtful; see the notes after them.", "electron_barrier_eV": 0.04, "hole_barrier_eV": 4.15, "hse06_band_gap_eV": 4.19, "interface_energy_J_per_m2": -4.18, "interface_energy_with_no_reservoir_J_per_m2": -1.05, "values_are": "means over the cells", "cells_without_a_result": 0, "barrier_standard_error_eV": 0.27, "barrier_standard_error_is": "from the 0.27 eV by which such a contact's cells usually scatter", "chemical_potentials_against_the_elements_eV": {"Ga": -2.61, "O": -1.74, "Sc": -0.54, "Co": -1.63, "C": -0.41}, "cells": [{"contact_face": "(101)", "contact_strains_percent": [2.6, -3.6], "area_angstrom2": 52.9, "formula": "C24Co6Ga51O84Sc25", "electron_barrier_eV": 0.04, "hole_barrier_eV": 4.15, "interface_energy_J_per_m2": -4.18, "k_mesh": [4, 4, 1], "largest_force_eV_per_angstrom": 0.089, "relaxation_settled": true, "thickest_mixed_layer_angstrom": 2.8, "contact_atoms": 55, "contact_atoms_over_3.6_angstrom_from_the_semiconductors": 20, "structure_from_the_learned_potential": {"lattice_angstrom": [[3.038, 5.808, 0.0], [-6.077, 5.808, 0.0], [-2.178, -0.81, 39.874]], "species": ["C", "C", "C", "C", "Co", "Co", "C", "C", "C", "C", "Sc", "Sc", "Ga", "Sc", "Ga", "O", "Sc", "O", "O", "Sc", "Sc", "Sc", "O", "O", "O", "O", "O", "O", "O", "O", "Ga", "Ga", "O", "Ga", "Ga", "Ga", "Ga", "O", "O", "O", "O", "O", "O", "Ga", "Ga", "Ga", "Ga", "Ga", "Ga", "O", "O", "O", "O", "O", "O", "O", "O", "O", "O", "O", "O", "Ga", "Ga", "Ga", "Ga", "Ga", "Ga", "O", "O", "O", "O", "O", "O", "Ga", "Ga", "Ga", "Ga", "Ga", "Ga", "O", "O", "O", "O", "O", "O", "O", "O", "O", "O", "O", "O", "Ga", "Ga", "Ga", "Ga", "Ga", "Ga", "O", "O", "O", "O", "O", "O", "Ga", "Ga", "Ga", "Ga", "Ga", "Ga", "O", "O", "O", "O", "O", "O", "O", "O", "O", "O", "O", "Ga", "O", "Ga", "Ga", "Ga", "Ga", "Ga", "O", "O", "O", "O", "O", "O", "Ga", "Ga", "Ga", "Ga", "O", "Ga", "O", "Ga", "O", "O", "O", "O", "Ga", "O", "O", "O", "O", "O", "Sc", "Sc", "O", "Sc", "Sc", "Sc", "Sc", "C", "C", "C", "C", "Co", "Co", "C", "C", "C", "C", "Sc", "Sc", "Sc", "Sc", "Sc", "Sc", "C", "C", "C", "C", "Co", "Co", "C", "C", "C", "C", "Sc", "Sc", "Sc", "Sc", "Sc", "Sc"], "cartesian_positions_angstrom": [[0.146, 6.557, -17.922], [-0.891, 7.547, -17.897], [2.137, 4.656, -17.813], [-2.929, 9.441, -17.739], [-0.887, 0.824, -17.389], [-0.886, 9.463, -17.368], [-1.864, 3.715, -17.174], [-0.831, 2.774, -17.166], [-3.875, 5.662, -16.985], [-4.885, 6.71, -16.87], [0.2, 4.746, -16.445], [-2.715, 7.602, -16.421], [0.354, 7.678, -15.94], [-2.804, 10.753, -15.723], [-2.631, 4.82, -15.598], [1.453, 4.073, -14.97], [0.981, 1.925, -14.423], [-3.065, 7.727, -14.346], [0.091, 0.153, -13.94], [-1.301, 7.445, -13.352], [-1.516, 4.077, -13.151], [1.494, 5.006, -13.131], [-0.328, 5.75, -13.196], [0.17, 3.059, -12.915], [-3.149, 3.041, -12.816], [-1.651, 7.395, -11.167], [1.678, 4.337, -11.123], [-1.538, 4.246, -11.043], [-1.528, 1.583, -11.039], [-4.479, 7.461, -10.991], [0.017, 2.743, -10.925], [-3.082, 2.942, -10.861], [-1.584, 9.998, -10.885], [-3.047, 8.757, -10.656], [-1.526, 5.841, -10.066], [-4.548, 5.834, -10.034], [1.536, 5.864, -9.988], [-0.018, 5.856, -9.052], [-3.019, 5.867, -9.027], [0.018, 2.936, -8.998], [0.018, 0.088, -8.997], [-0.014, 8.669, -8.952], [-3.046, 8.698, -8.814], [-1.507, 2.925, -7.916], [1.472, 2.924, -7.824], [-1.488, 8.744, -7.815], [-0.007, 5.757, -7.044], [-3.025, 5.752, -7.045], [-3.039, 11.561, -7.032], [-1.513, 4.533, -7.052], [1.504, 4.559, -7.03], [-4.542, 4.556, -7.008], [1.522, 7.162, -6.933], [-1.504, 7.142, -6.903], [-4.569, 7.146, -6.895], [-3.032, 5.959, -5.077], [-0.009, 0.15, -5.073], [0.004, 5.959, -5.077], [-3.038, 8.578, -4.931], [0.0, 2.77, -4.931], [0.0, 8.578, -4.931], [-1.519, 7.369, -4.864], [-4.557, 7.369, -4.864], [-1.519, 1.561, -4.864], [-3.038, 4.38, -4.054], [-3.038, 10.188, -4.054], [0.0, 4.38, -4.054], [-1.519, 4.423, -3.02], [-4.557, 4.423, -3.02], [1.519, 4.423, -3.02], [-1.519, 7.234, -2.931], [-4.557, 7.234, -2.931], [1.519, 7.234, -2.931], [0.0, 7.276, -1.897], [-3.038, 7.276, -1.897], [0.0, 1.469, -1.897], [-1.519, 4.288, -1.087], [-1.519, 10.096, -1.087], [1.519, 4.288, -1.087], [0.0, 3.079, -1.02], [-3.038, 3.079, -1.02], [-3.038, 8.886, -1.02], [0.0, 5.69, -0.913], [-3.038, 5.69, -0.913], [-3.038, 11.498, -0.913], [-1.519, 4.504, 0.913], [-4.557, 4.504, 0.913], [1.519, 4.504, 0.913], [-1.519, 7.116, 1.02], [-4.557, 7.116, 1.02], [1.519, 7.116, 1.02], [0.0, 5.907, 1.087], [-3.038, 5.907, 1.087], [0.0, 0.099, 1.087], [-1.519, 2.918, 1.897], [-1.519, 8.726, 1.897], [1.519, 2.918, 1.897], [0.0, 2.961, 2.931], [-3.038, 2.961, 2.931], [-3.038, 8.769, 2.931], [0.0, 5.772, 3.02], [-3.038, 5.772, 3.02], [-3.038, 11.58, 3.02], [1.519, 5.814, 4.054], [-1.519, 5.814, 4.054], [-4.557, 5.814, 4.054], [0.0, 2.826, 4.864], [0.0, 8.634, 4.864], [-3.038, 8.634, 4.864], [-4.557, 7.424, 4.931], [-1.519, 1.616, 4.931], [-1.519, 7.424, 4.931], [1.508, 4.238, 5.081], [-1.514, 4.235, 5.074], [-1.512, 10.044, 5.077], [-3.017, 8.858, 6.899], [-0.011, 3.053, 6.921], [-3.05, 3.036, 6.921], [-3.042, 11.464, 6.998], [-3.037, 5.646, 7.005], [-1.534, 4.44, 7.019], [-0.003, 5.641, 7.115], [1.534, 4.445, 7.034], [-4.564, 4.449, 7.058], [-2.975, 7.266, 7.828], [-0.039, 1.455, 7.844], [-0.004, 7.289, 7.917], [-4.538, 7.314, 8.814], [-1.583, 4.3, 8.978], [1.518, 7.253, 8.987], [-1.521, 7.296, 8.999], [1.586, 4.354, 9.018], [-1.55, 10.136, 9.071], [-0.016, 4.482, 9.83], [-3.052, 4.29, 10.077], [-3.042, 10.158, 10.142], [-4.46, 7.089, 10.631], [0.019, 2.789, 10.787], [1.484, 7.217, 10.921], [-3.029, 5.916, 10.979], [-1.529, 7.224, 10.965], [-5.979, 6.006, 11.062], [-0.02, 5.869, 11.075], [0.008, 8.565, 11.117], [-3.126, 8.543, 11.147], [0.392, 3.23, 12.472], [1.71, 4.484, 12.857], [1.524, 7.264, 12.922], [-1.548, 7.235, 12.929], [-4.812, 7.677, 13.466], [-0.964, 4.052, 13.498], [-2.885, 8.814, 13.464], [0.059, 5.894, 13.484], [-4.375, 4.53, 13.637], [-0.005, 0.169, 13.877], [-2.812, 2.972, 13.893], [-2.878, 6.007, 14.711], [0.311, 3.164, 15.095], [-0.649, 7.066, 15.409], [1.355, 5.175, 15.527], [-3.718, 9.973, 15.526], [-1.723, 7.977, 15.502], [-1.68, 10.018, 15.68], [1.36, 7.097, 15.894], [-2.641, 4.254, 16.09], [-4.694, 6.171, 16.148], [-1.665, 3.239, 16.254], [0.346, 1.304, 16.284], [-0.608, 5.3, 16.866], [-3.552, 8.143, 16.873], [-0.515, 8.273, 17.471], [2.579, 5.303, 17.517], [-0.424, 2.486, 18.142], [-3.479, 5.376, 18.07], [-1.374, 6.399, 18.695], [1.68, 3.51, 18.772], [0.667, 4.509, 18.753], [-2.407, 7.395, 18.729], [0.686, 6.449, 19.123], [-2.379, 9.352, 19.16], [-2.336, 2.593, 19.534], [-5.376, 5.492, 19.561], [-0.334, 0.683, 19.574], [-3.358, 3.595, 19.52], [-1.242, 4.589, 20.161], [-4.313, 7.517, 20.178], [-1.206, 7.55, 20.72], [1.853, 4.685, 20.874], [-1.094, 1.814, 21.464], [-4.144, 4.737, 21.376]]}, "structure_relaxed_in_r2scan": {"lattice_angstrom": [[3.038, 5.808, 0.0], [-6.077, 5.808, 0.0], [-2.24, -0.858, 39.906]], "species": ["C", "C", "C", "C", "Co", "Co", "C", "C", "C", "C", "Sc", "Sc", "Ga", "Sc", "Ga", "O", "Sc", "O", "O", "Sc", "Sc", "Sc", "O", "O", "O", "O", "O", "O", "O", "O", "Ga", "Ga", "O", "Ga", "Ga", "Ga", "Ga", "O", "O", "O", "O", "O", "O", "Ga", "Ga", "Ga", "Ga", "Ga", "Ga", "O", "O", "O", "O", "O", "O", "O", "O", "O", "O", "O", "O", "Ga", "Ga", "Ga", "Ga", "Ga", "Ga", "O", "O", "O", "O", "O", "O", "Ga", "Ga", "Ga", "Ga", "Ga", "Ga", "O", "O", "O", "O", "O", "O", "O", "O", "O", "O", "O", "O", "Ga", "Ga", "Ga", "Ga", "Ga", "Ga", "O", "O", "O", "O", "O", "O", "Ga", "Ga", "Ga", "Ga", "Ga", "Ga", "O", "O", "O", "O", "O", "O", "O", "O", "O", "O", "O", "Ga", "O", "Ga", "Ga", "Ga", "Ga", "Ga", "O", "O", "O", "O", "O", "O", "Ga", "Ga", "Ga", "Ga", "O", "Ga", "O", "Ga", "O", "O", "O", "O", "Ga", "O", "O", "O", "O", "O", "Sc", "Sc", "O", "Sc", "Sc", "Sc", "Sc", "C", "C", "C", "C", "Co", "Co", "C", "C", "C", "C", "Sc", "Sc", "Sc", "Sc", "Sc", "Sc", "C", "C", "C", "C", "Co", "Co", "C", "C", "C", "C", "Sc", "Sc", "Sc", "Sc", "Sc", "Sc"], "cartesian_positions_angstrom": [[0.164, 6.588, -17.912], [-0.863, 7.568, -17.867], [2.152, 4.678, -17.788], [-2.922, 9.453, -17.741], [-0.883, 0.844, -17.32], [-0.88, 9.464, -17.333], [-1.835, 3.744, -17.155], [-0.832, 2.758, -17.019], [-3.878, 5.66, -16.995], [-4.885, 6.71, -16.833], [0.19, 4.788, -16.436], [-2.716, 7.612, -16.408], [0.33, 7.686, -15.924], [-2.788, 10.752, -15.719], [-2.613, 4.858, -15.59], [1.414, 4.105, -14.948], [0.925, 1.955, -14.569], [-3.071, 7.782, -14.367], [0.087, 0.173, -13.929], [-1.265, 7.446, -13.477], [-1.514, 4.102, -13.133], [1.505, 5.014, -13.159], [-0.33, 5.756, -13.063], [0.138, 3.038, -12.906], [-3.145, 3.034, -12.786], [-1.648, 7.405, -11.117], [1.67, 4.316, -11.1], [-1.551, 4.232, -10.998], [-1.525, 1.586, -10.981], [-4.483, 7.456, -10.928], [0.022, 2.749, -10.965], [-3.094, 2.911, -10.872], [-1.585, 9.991, -10.838], [-3.042, 8.741, -10.646], [-1.528, 5.841, -10.07], [-4.551, 5.828, -10.017], [1.534, 5.844, -9.989], [-0.018, 5.845, -9.023], [-3.018, 5.857, -8.992], [0.018, 2.935, -8.977], [0.009, 0.063, -8.962], [-0.021, 8.669, -8.925], [-3.049, 8.706, -8.786], [-1.508, 2.925, -7.929], [1.466, 2.925, -7.826], [-1.491, 8.744, -7.814], [-0.009, 5.75, -7.054], [-3.026, 5.742, -7.049], [-3.043, 11.554, -7.032], [-1.515, 4.52, -7.006], [1.5, 4.546, -6.976], [-4.545, 4.546, -6.956], [1.519, 7.162, -6.897], [-1.509, 7.14, -6.868], [-4.571, 7.145, -6.863], [-3.033, 5.966, -5.046], [-0.009, 0.158, -5.041], [0.002, 5.966, -5.046], [-3.038, 8.578, -4.931], [0.0, 2.77, -4.931], [0.0, 8.578, -4.931], [-1.519, 7.369, -4.864], [-4.557, 7.369, -4.864], [-1.519, 1.561, -4.864], [-3.038, 4.38, -4.054], [-3.038, 10.188, -4.054], [0.0, 4.38, -4.054], [-1.519, 4.423, -3.02], [-4.557, 4.423, -3.02], [1.519, 4.423, -3.02], [-1.519, 7.234, -2.931], [-4.557, 7.234, -2.931], [1.519, 7.234, -2.931], [0.0, 7.276, -1.897], [-3.038, 7.276, -1.897], [0.0, 1.469, -1.897], [-1.519, 4.288, -1.087], [-1.519, 10.096, -1.087], [1.519, 4.288, -1.087], [0.0, 3.079, -1.02], [-3.038, 3.079, -1.02], [-3.038, 8.886, -1.02], [0.0, 5.69, -0.913], [-3.038, 5.69, -0.913], [-3.038, 11.498, -0.913], [-1.519, 4.504, 0.913], [-4.557, 4.504, 0.913], [1.519, 4.504, 0.913], [-1.519, 7.116, 1.02], [-4.557, 7.116, 1.02], [1.519, 7.116, 1.02], [0.0, 5.907, 1.087], [-3.038, 5.907, 1.087], [0.0, 0.099, 1.087], [-1.519, 2.918, 1.897], [-1.519, 8.726, 1.897], [1.519, 2.918, 1.897], [0.0, 2.961, 2.931], [-3.038, 2.961, 2.931], [-3.038, 8.769, 2.931], [0.0, 5.772, 3.02], [-3.038, 5.772, 3.02], [-3.038, 11.58, 3.02], [1.519, 5.814, 4.054], [-1.519, 5.814, 4.054], [-4.557, 5.814, 4.054], [0.0, 2.826, 4.864], [0.0, 8.634, 4.864], [-3.038, 8.634, 4.864], [-4.557, 7.424, 4.931], [-1.519, 1.616, 4.931], [-1.519, 7.424, 4.931], [1.512, 4.23, 5.045], [-1.513, 4.227, 5.039], [-1.511, 10.035, 5.041], [-3.018, 8.858, 6.86], [-0.007, 3.048, 6.876], [-3.042, 3.035, 6.882], [-3.035, 11.47, 6.945], [-3.034, 5.652, 6.949], [-1.524, 4.448, 7.016], [0.006, 5.658, 7.033], [1.536, 4.452, 7.031], [-4.558, 4.45, 7.058], [-2.972, 7.261, 7.818], [-0.03, 1.45, 7.838], [0.003, 7.284, 7.915], [-4.531, 7.311, 8.783], [-1.559, 4.315, 8.94], [1.53, 7.257, 8.947], [-1.517, 7.287, 8.951], [1.58, 4.355, 8.976], [-1.546, 10.138, 9.015], [-0.006, 4.47, 9.843], [-3.046, 4.304, 10.04], [-3.038, 10.157, 10.114], [-4.455, 7.118, 10.626], [0.048, 2.802, 10.789], [1.493, 7.214, 10.931], [-3.019, 5.935, 10.909], [-1.518, 7.24, 10.985], [-5.972, 6.016, 10.956], [-0.015, 5.886, 11.023], [0.008, 8.552, 10.999], [-3.109, 8.541, 11.078], [0.39, 3.238, 12.497], [1.726, 4.497, 12.86], [1.548, 7.289, 12.861], [-1.512, 7.268, 12.921], [-4.799, 7.681, 13.455], [-0.954, 4.077, 13.502], [-2.857, 8.837, 13.529], [0.093, 5.921, 13.516], [-4.353, 4.556, 13.656], [-0.0, 0.171, 13.959], [-2.81, 2.971, 14.001], [-2.863, 6.0, 14.714], [0.325, 3.178, 15.075], [-0.645, 7.053, 15.412], [1.35, 5.19, 15.51], [-3.726, 9.97, 15.524], [-1.714, 7.982, 15.489], [-1.669, 10.027, 15.716], [1.367, 7.106, 15.865], [-2.643, 4.257, 16.137], [-4.713, 6.164, 16.186], [-1.668, 3.225, 16.226], [0.327, 1.304, 16.25], [-0.612, 5.3, 16.892], [-3.562, 8.146, 16.893], [-0.532, 8.255, 17.499], [2.541, 5.289, 17.536], [-0.442, 2.468, 18.165], [-3.491, 5.375, 18.1], [-1.388, 6.389, 18.734], [1.658, 3.484, 18.787], [0.641, 4.491, 18.793], [-2.419, 7.39, 18.768], [0.66, 6.429, 19.168], [-2.401, 9.34, 19.176], [-2.358, 2.568, 19.566], [-5.414, 5.47, 19.585], [-0.365, 0.668, 19.596], [-3.378, 3.589, 19.542], [-1.284, 4.575, 20.195], [-4.345, 7.491, 20.213], [-1.202, 7.555, 20.761], [1.811, 4.659, 20.897], [-1.139, 1.792, 21.513], [-4.198, 4.702, 21.408]]}}], "notes_on_the_results": {"notes": ["in cell 1 one or more of the contact's atoms have at least four O neighbours, as in their oxide, which the mixed layer's thickness can miss; the barrier is that of this reacted interface", "in cell 1 the two interfaces together hold much more O than the semiconductor's formula gives, as the search could add and remove atoms; a real contact with less O to draw on could have another barrier", "at electron barriers under 0.31 eV the Fermi level is inside r²SCAN's own conduction band, whose electrons may hold the barrier up", "in its cell the two crystals have mixed, so the interface isn't abrupt: the barrier there is that of the mixed layer found, and not of the contact's own crystal and face, and the interface energy includes the heat of that reaction, as far as this thin cell and short search let it go", "the search could add or remove atoms at the chemical potentials given, as if from a reservoir, and the interface energy includes what that gained; had the two crystals been their only source, with pure elements left over, the same cells would give −1.05 J/m², or less if those elements reacted in turn", "the valence edge is the highest level on the k-mesh, without spin–orbit coupling, so the gap and the hole barrier may be a little over this method's converged values"]}, "run_times": ["structure search with the learned potential PET-MAD, 2 runs (182 to 190 atoms): 963 to 999 s each on 16 vCPUs (AMD EPYC).", "r²SCAN relaxation (190 atoms): 208 s on 16 vCPUs (Intel Xeon).", "r²SCAN single point (190 atoms): 718 s on 16 vCPUs (AMD EPYC)."]}